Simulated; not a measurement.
{"series": "XPS lines: one dangling bond's passivants (at H167, a dangling bond on N, backed by two Ga and one Al) in a stack of Al₂O₃ on Al₀.₂₅Ga₀.₇₅N(0001), by the passivant", "what_changes": "the passivant. The atom with the hole differs too, as each member says", "about": "These values are gathered from the members' own records, and the series may have further members that aren't given here. A pair of members is compared in the methods that have both. The methods disagree on it if two put it in opposite orders, each by more than any stated margin, and it's otherwise too close to tell if one is within that margin. Signs are counted likewise. A percentage is null where the mean size is within the margin. Agreement between methods doesn't show that they're right.", "quantities": [{"quantity": "the change that the defect makes in an atom's Al 2p binding energy, in eV, with the defect in charge 0", "methods_and_checks": ["XPS binding energies by ΔSCF in VASP 6.6.1, with plane waves to 420 eV and PAW potentials, in the screened hybrid HSE06, the meta-GGA r²SCAN and the GGA PBEsol, each self-consistent. A binding energy is the total energy with one core electron taken from one atom, less the ground state's, with the atoms held. The valence electrons relax about the hole. The hole is spherical and has no spin, and the other core electrons are frozen, so there are no multiplets, spin–orbit splittings, satellites or widths. The structures were relaxed beforehand in our DFT code's HSE06. The runs have the one k-point (¼, ¼, ¼). The electron leaves the cell, and the hole's periodic images are removed by this study's own solution of Komsa and Pasquarello's model, with the layers' calculated optical permittivities. That leaves a lone hole at its nearest interface, with the thick layer on each side going on for ever, and with any layer of under 8.5 Å between them as it is. No layer has free carriers. The defect has the lowest form that a search found near its site, from starts that were built by rule or proposed by learned potentials. It's named as it was built, and its bonds show what it became. Only a few of the added and near atoms have a hole. Most near ones were picked for a bond to an added atom or for the largest change of their potential in our DFT code, so they aren't typical. Each charge has the spin that a search for lower electronic states found in our DFT code, and keeps it with the hole. Of the charges that stayed at the defect, those given are up to three that HSE06 has lowest as the Fermi level crosses the gap of Al₀.₂₅Ga₀.₇₅N, with the one at its top, and the neutral one of a bare O vacancy. None under −4 was tried, and those over +4 only for some impurities and added protons. The defect's own images are removed by that model too, with static permittivities, and its cell is lined up with the clean stack at the far atoms. Each binding energy is calculated as a difference from the same line in a gas, and put on an absolute scale by the measured Al 2p at 79.33 eV in Al(C₅H₇O₂)₃ (as given in Schaaf, Lawrence Berkeley Laboratory preprint LBL-4176, 1975, on an old scale that is probably about 0.2 eV low). A shift uses no measured value. The valence edge of Al₀.₂₅Ga₀.₇₅N is its bulk's, at the layer's middle in the clean stack, in each functional's own bands, and a crystal's includes spin–orbit coupling. Its distance from this cell's last filled level is our DFT code's, with r²SCAN's for PBEsol. A measurement from the Fermi level is higher by that level's height over the edge. Against measurements, this study's HSE06 values (r²SCAN's at metals) were off on average by 0.32 eV (28.4%) in 55 shifts of atoms at interfaces or defects (with the right sign in 50 of the 51 of 0.3 eV or more), 0.33 eV (12.1%) in 16 shifts between layers (with the right sign in 16 of the 16 of 0.3 eV or more) and 0.42 eV (42% of a typical shift of 1 eV) in 38 lines counted from another element's or from a metal's Fermi level. Our marks are 25% with nine right signs in ten for each of the first two groups, and 0.5 eV for the third. By those, the first misses. Without GeO₂'s values, whose miss led us to change Ge's PAW file, the first group was 0.29 eV (26.6%) off, and the first misses. 49 more measured values have no calculated one. A measured peak's assignment to a bonding is itself often inferred, and some were measured on another shell, as Ga's and Ge's 3d. As a test of the frozen core, HSE06's shifts between gas molecules were set against all-electron ΔSCF in PySCF: Al 2p was, on average over 2 shifts, 0.15 eV (12%) off. Each value is one atom's, in one small model, and atoms of one bonding differ by a few tenths of an eV in a glass. The core is frozen but for the hole."], "members": [{"member": "a dangling bond on N, backed by two Ga and one Al, with O in place of the N (built at H167 and N4), 1.2 Å into the Al₀.₂₅Ga₀.₇₅N from interface 2: Al22, bonded to the added O, with bonds to three N and one O", "HSE06": 0.25, "r²SCAN": 0.24, "PBEsol": 0.23}, {"member": "a dangling bond on N, backed by two Ga and one Al, with S in place of the N (built at H167 and N4), 0.6 Å into the Al₀.₂₅Ga₀.₇₅N from interface 2: Al22, bonded to the added S, with bonds to three N and one S", "HSE06": 0.04, "r²SCAN": 0.02, "PBEsol": 0.02}], "agreement": {"margin": 0.1, "all methods": {"on_each_member's_sign": {"agree": 1, "disagree": 0, "too_close_to_tell": 1}, "on_each_pair's_order": {"agree": 1, "disagree": 0}}, "r²SCAN against HSE06": {"on_each_member's_sign": {"agree": 1, "disagree": 0, "too_close_to_tell": 1}, "on_each_pair's_order": {"agree": 1, "disagree": 0}, "mean_difference": -0.015, "mean_absolute_difference_as_percent_of_the_mean_size": 10.3, "mean_absolute_difference_in_changes_between_members_as_percent_of_their_mean_size": 4.8}, "PBEsol against HSE06": {"on_each_member's_sign": {"agree": 1, "disagree": 0, "too_close_to_tell": 1}, "on_each_pair's_order": {"agree": 1, "disagree": 0}, "mean_difference": -0.02, "mean_absolute_difference_as_percent_of_the_mean_size": 13.8, "mean_absolute_difference_in_changes_between_members_as_percent_of_their_mean_size": 0.0}}}, {"quantity": "the change that the defect makes in an atom's Ga 2p binding energy, in eV, with the defect in charge 0", "methods_and_checks": ["XPS binding energies by ΔSCF in VASP 6.6.1, with plane waves to 420 eV and PAW potentials, in the screened hybrid HSE06, the meta-GGA r²SCAN and the GGA PBEsol, each self-consistent. A binding energy is the total energy with one core electron taken from one atom, less the ground state's, with the atoms held. The valence electrons relax about the hole. The hole is spherical and has no spin, and the other core electrons are frozen, so there are no multiplets, spin–orbit splittings, satellites or widths. The structures were relaxed beforehand in our DFT code's HSE06. The runs have the one k-point (¼, ¼, ¼). The electron leaves the cell, and the hole's periodic images are removed by this study's own solution of Komsa and Pasquarello's model, with the layers' calculated optical permittivities. That leaves a lone hole at its nearest interface, with the thick layer on each side going on for ever, and with any layer of under 8.5 Å between them as it is. No layer has free carriers. The defect has the lowest form that a search found near its site, from starts that were built by rule or proposed by learned potentials. It's named as it was built, and its bonds show what it became. Only a few of the added and near atoms have a hole. Most near ones were picked for a bond to an added atom or for the largest change of their potential in our DFT code, so they aren't typical. Each charge has the spin that a search for lower electronic states found in our DFT code, and keeps it with the hole. Of the charges that stayed at the defect, those given are up to three that HSE06 has lowest as the Fermi level crosses the gap of Al₀.₂₅Ga₀.₇₅N, with the one at its top, and the neutral one of a bare O vacancy. None under −4 was tried, and those over +4 only for some impurities and added protons. The defect's own images are removed by that model too, with static permittivities, and its cell is lined up with the clean stack at the far atoms. Each binding energy is calculated as a difference from the same line in a gas. A shift uses no measured value. The valence edge of Al₀.₂₅Ga₀.₇₅N is its bulk's, at the layer's middle in the clean stack, in each functional's own bands, and a crystal's includes spin–orbit coupling. Its distance from this cell's last filled level is our DFT code's, with r²SCAN's for PBEsol. A measurement from the Fermi level is higher by that level's height over the edge. Against measurements, this study's HSE06 values (r²SCAN's at metals) were off on average by 0.32 eV (28.4%) in 55 shifts of atoms at interfaces or defects (with the right sign in 50 of the 51 of 0.3 eV or more), 0.33 eV (12.1%) in 16 shifts between layers (with the right sign in 16 of the 16 of 0.3 eV or more) and 0.42 eV (42% of a typical shift of 1 eV) in 38 lines counted from another element's or from a metal's Fermi level. Our marks are 25% with nine right signs in ten for each of the first two groups, and 0.5 eV for the third. By those, the first misses. Without GeO₂'s values, whose miss led us to change Ge's PAW file, the first group was 0.29 eV (26.6%) off, and the first misses. 49 more measured values have no calculated one. A measured peak's assignment to a bonding is itself often inferred, and some were measured on another shell, as Ga's and Ge's 3d. Of the shifts in the first two groups, Ga's 6 were 0.39 eV (55%) off, too small. As a test of the frozen core, HSE06's shifts between gas molecules were set against all-electron ΔSCF in PySCF: Ga 2p was, on average over 2 shifts, 0.08 eV (5%) too large. Each value is one atom's, in one small model, and atoms of one bonding differ by a few tenths of an eV in a glass. The core is frozen but for the hole."], "members": [{"member": "a dangling bond on N, backed by two Ga and one Al, with O in place of the N (built at H167 and N4), 1.2 Å into the Al₀.₂₅Ga₀.₇₅N from interface 2: Ga18, bonded to the added O, with bonds to three N and one O", "HSE06": 0.26, "r²SCAN": 0.24, "PBEsol": 0.23}, {"member": "a dangling bond on N, backed by two Ga and one Al, with S in place of the N (built at H167 and N4), 0.6 Å into the Al₀.₂₅Ga₀.₇₅N from interface 2: Ga19, bonded to the added S, with bonds to three N and one S", "HSE06": 0.07, "r²SCAN": 0.07, "PBEsol": 0.06}], "agreement": {"margin": 0.1, "all methods": {"on_each_member's_sign": {"agree": 1, "disagree": 0, "too_close_to_tell": 1}, "on_each_pair's_order": {"agree": 1, "disagree": 0}}, "r²SCAN against HSE06": {"on_each_member's_sign": {"agree": 1, "disagree": 0, "too_close_to_tell": 1}, "on_each_pair's_order": {"agree": 1, "disagree": 0}, "mean_difference": -0.01, "mean_absolute_difference_as_percent_of_the_mean_size": 6.1, "mean_absolute_difference_in_changes_between_members_as_percent_of_their_mean_size": 10.5}, "PBEsol against HSE06": {"on_each_member's_sign": {"agree": 1, "disagree": 0, "too_close_to_tell": 1}, "on_each_pair's_order": {"agree": 1, "disagree": 0}, "mean_difference": -0.02, "mean_absolute_difference_as_percent_of_the_mean_size": 12.1, "mean_absolute_difference_in_changes_between_members_as_percent_of_their_mean_size": 10.5}}}, {"quantity": "the change that the defect makes in an atom's O 1s binding energy, in eV, with the defect in charge 0", "methods_and_checks": ["XPS binding energies by ΔSCF in VASP 6.6.1, with plane waves to 420 eV and PAW potentials, in the screened hybrid HSE06, the meta-GGA r²SCAN and the GGA PBEsol, each self-consistent. A binding energy is the total energy with one core electron taken from one atom, less the ground state's, with the atoms held. The valence electrons relax about the hole. The hole is spherical and has no spin, and the other core electrons are frozen, so there are no multiplets, spin–orbit splittings, satellites or widths. The structures were relaxed beforehand in our DFT code's HSE06. The runs have the one k-point (¼, ¼, ¼). The electron leaves the cell, and the hole's periodic images are removed by this study's own solution of Komsa and Pasquarello's model, with the layers' calculated optical permittivities. That leaves a lone hole at its nearest interface, with the thick layer on each side going on for ever, and with any layer of under 8.5 Å between them as it is. No layer has free carriers. The defect has the lowest form that a search found near its site, from starts that were built by rule or proposed by learned potentials. It's named as it was built, and its bonds show what it became. Only a few of the added and near atoms have a hole. Most near ones were picked for a bond to an added atom or for the largest change of their potential in our DFT code, so they aren't typical. Each charge has the spin that a search for lower electronic states found in our DFT code, and keeps it with the hole. Of the charges that stayed at the defect, those given are up to three that HSE06 has lowest as the Fermi level crosses the gap of Al₀.₂₅Ga₀.₇₅N, with the one at its top, and the neutral one of a bare O vacancy. None under −4 was tried, and those over +4 only for some impurities and added protons. The defect's own images are removed by that model too, with static permittivities, and its cell is lined up with the clean stack at the far atoms. Each binding energy is calculated as a difference from the same line in a gas, and put on an absolute scale by the measured O 1s at 539.9 eV in H₂O (as given in Huang, J. Chem. Theory Comput., 20, 7990, 2024). A shift uses no measured value. The valence edge of Al₀.₂₅Ga₀.₇₅N is its bulk's, at the layer's middle in the clean stack, in each functional's own bands, and a crystal's includes spin–orbit coupling. Its distance from this cell's last filled level is our DFT code's, with r²SCAN's for PBEsol. A measurement from the Fermi level is higher by that level's height over the edge. Against measurements, this study's HSE06 values (r²SCAN's at metals) were off on average by 0.32 eV (28.4%) in 55 shifts of atoms at interfaces or defects (with the right sign in 50 of the 51 of 0.3 eV or more), 0.33 eV (12.1%) in 16 shifts between layers (with the right sign in 16 of the 16 of 0.3 eV or more) and 0.42 eV (42% of a typical shift of 1 eV) in 38 lines counted from another element's or from a metal's Fermi level. Our marks are 25% with nine right signs in ten for each of the first two groups, and 0.5 eV for the third. By those, the first misses. Without GeO₂'s values, whose miss led us to change Ge's PAW file, the first group was 0.29 eV (26.6%) off, and the first misses. 49 more measured values have no calculated one. A measured peak's assignment to a bonding is itself often inferred, and some were measured on another shell, as Ga's and Ge's 3d. Of the shifts in the first two groups, O's 12 were 0.50 eV (32.1%) off. As a test of the frozen core, HSE06's shifts between gas molecules were set against all-electron ΔSCF in PySCF: O 1s was, on average over 15 shifts, 0.02 eV (1%) off. Each value is one atom's, in one small model, and atoms of one bonding differ by a few tenths of an eV in a glass. The core is frozen but for the hole."], "members": [{"member": "a dangling bond on N, backed by two Ga and one Al, with O in place of the N (built at H167 and N4), 1.2 Å into the Al₀.₂₅Ga₀.₇₅N from interface 2: O242, 3.3 Å from the defect's centre, with bonds to three Al", "HSE06": -0.06, "r²SCAN": -0.06, "PBEsol": -0.07}, {"member": "a dangling bond on N, backed by two Ga and one Al, with S in place of the N (built at H167 and N4), 0.6 Å into the Al₀.₂₅Ga₀.₇₅N from interface 2: O264, 2.9 Å from the defect's centre, with bonds to three Al", "HSE06": -0.19, "r²SCAN": -0.2, "PBEsol": -0.17}], "agreement": {"margin": 0.1, "all methods": {"on_each_member's_sign": {"agree": 1, "disagree": 0, "too_close_to_tell": 1}, "on_each_pair's_order": {"agree": 0, "disagree": 0, "too_close_to_tell": 1}}, "r²SCAN against HSE06": {"on_each_member's_sign": {"agree": 1, "disagree": 0, "too_close_to_tell": 1}, "on_each_pair's_order": {"agree": 1, "disagree": 0}, "mean_difference": -0.005, "mean_absolute_difference_as_percent_of_the_mean_size": 4.0, "mean_absolute_difference_in_changes_between_members_as_percent_of_their_mean_size": 7.7}, "PBEsol against HSE06": {"on_each_member's_sign": {"agree": 1, "disagree": 0, "too_close_to_tell": 1}, "on_each_pair's_order": {"agree": 0, "disagree": 0, "too_close_to_tell": 1}, "mean_difference": 0.005, "mean_absolute_difference_as_percent_of_the_mean_size": 12.0, "mean_absolute_difference_in_changes_between_members_as_percent_of_their_mean_size": 23.1}}}]}